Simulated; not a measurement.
{"formula": "ScMg3Ag2", "space_group": "P6_3/mmc", "property": "Bader charges", "method": {"name": "r²SCAN, with Bader's analysis of the density", "program": "our DFT code", "known_error": "In our tests on over 100 crystals, our DFT code's and VASP's mean charges of an element differed by 0.01 e in the median, and by about 0.3 e at most, in perchlorates, where our DFT code's match a calculation with all the electrons."}, "notes": ["A Bader charge is not an oxidation state: in a salt it's usually smaller, and in an alloy it also counts how the atoms share the space.", "Our own script averages the atoms' charges, and gives any maximum of the density on a bond between two like atoms of a non-metal or metalloid to those atoms.", "Electrons between the atoms, as in an electride, count as an atom's unless the density has a maximum there."], "structure": {"cell": {"a": 4.723, "c": 12.467}, "sites": [["Sc", "2b", 0, 0, 0.25], ["Mg", "2a", 0, 0, 0], ["Mg", "4f", "1/3", "2/3", 0.1027], ["Ag", "4f", "1/3", "2/3", 0.6339]], "relaxed_in": "r²SCAN", "starting_structure": "a calculated one from the Alexandria database"}, "values": {"mean_charges_e": {"Sc": 1.38, "Mg": 1.37, "Ag": -2.75}, "mean_basin_volumes_Å3": {"Sc": 14.3, "Mg": 8.1, "Ag": 40.9}}, "ground_state": {"method": "r²SCAN", "program": "our DFT code", "energy_above_hull_meV_per_atom": 34, "magnetic_order": "none"}, "run_times": {"this_property": ["Our DFT code, r²SCAN single point with Bader charges (12 atoms, 484 k-points): 54 s on 4 vCPUs (Intel Xeon)."]}}